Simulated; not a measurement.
{"formula": "NaY(SeO3)2", "space_group": "Pna2_1", "property": "Bader charges", "method": {"name": "r²SCAN, with Bader's analysis of the density", "program": "our DFT code", "known_error": "In our tests on over 100 crystals, our DFT code's and VASP's mean charges of an element differed by 0.01 e in the median, and by about 0.3 e at most, in perchlorates, where our DFT code's match a calculation with all the electrons."}, "notes": ["A Bader charge is not an oxidation state: in a salt it's usually smaller, and in an alloy it also counts how the atoms share the space.", "Our own script averages the atoms' charges, and gives any maximum of the density on a bond between two like atoms of a non-metal or metalloid to those atoms.", "The remaining notes are on the crystal's structure and ground state.", "The gap in r²SCAN is typically 20 to 30% too narrow, by our tests."], "structure": {"cell": {"a": 12.778, "b": 8.523, "c": 5.398}, "sites": [["Na", "4a", 0.1188, 0.0105, 0], ["Y", "4a", 0.0845, 0.6764, 0.4484], ["Se", "4a", 0.0816, 0.2651, 0.5027], ["Se", "4a", 0.2029, 0.4694, 0.9554], ["O", "4a", 0.0153, 0.1481, 0.7017], ["O", "4a", 0.0155, 0.4353, 0.5864], ["O", "4a", 0.028, 0.2186, 0.2267], ["O", "4a", 0.1732, 0.9059, 0.403], ["O", "4a", 0.1999, 0.6289, 0.7667], ["O", "4a", 0.215, 0.5482, 0.2451]], "relaxed_in": "r²SCAN", "starting_structure": "a measured one from the Crystallography Open Database"}, "values": {"mean_charges_e": {"Na": 0.9, "Y": 2.32, "Se": 2.05, "O": -1.22}, "mean_basin_volumes_Å3": {"Na": 9.4, "Y": 12.5, "Se": 14.9, "O": 15.9}}, "ground_state": {"method": "r²SCAN", "program": "our DFT code", "energy_above_hull_meV_per_atom": 0, "magnetic_order": "none"}, "run_times": {"this_property": ["Our DFT code, r²SCAN single point with Bader charges (40 atoms, 60 k-points): 34 s on 16 vCPUs (AMD EPYC)."]}}